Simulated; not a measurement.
{"formula": "SrBi2S4", "space_group": "Pnma", "property": "electric field gradients and quadrupole couplings", "method": {"name": "r²SCAN+rVV10", "program": "dft", "known_error": "In our tests on 74 crystals, 83 quadrupole couplings of various elements lay typically 10% from the measured ones, and within 25% four times in five, though small ones can be far off."}, "notes": ["The gradients are for atoms at rest. Vzz is the tensor's principal value of largest size. A coupling is the size of eQVzz/h, for the isotope's tabulated quadrupole moment Q (Stone, IAEA, INDC(NDS)-0833, 2021, and for Bi arXiv:2503.19488). A site's number counts its element's sites in the structure's order. The gradients are calculated with harder PAW data than usual, which can change the gradients at elements other than Bi by about a tenth.", "Spin–orbit coupling is left out, which can move the gradients at and beside Bi. In our tests it moved some heavy elements' by next to nothing, and Bi's in Bi₂Se₃ by over half.", "The remaining notes are on the crystal's structure and ground state.", "Without spin–orbit coupling, the gap in r²SCAN+rVV10 of a compound of Pb, Bi or Po can be far wider than the real one, as it is in PbTe and Bi₂Te₃.", "With spin–orbit coupling a gap in r²SCAN+rVV10 is usually too narrow, so it needn't be nearer the real one than the gap without."], "caution": "Some of these results are doubtful; see the notes after them.", "structure": {"cell": {"a": 12.122, "b": 4.042, "c": 14.677}, "sites": [["Sr", "4c", 0.2433, 0.25, 0.1624], ["Bi", "4c", 0.0702, 0.25, 0.3882], ["Bi", "4c", 0.0784, 0.25, 0.8995], ["S", "4c", 0.0869, 0.25, 0.5828], ["S", "4c", 0.2892, 0.25, 0.816], ["S", "4c", 0.3646, 0.25, 0.5325], ["S", "4c", 0.4796, 0.25, 0.2838]], "relaxed_in": "r²SCAN+rVV10", "starting_structure": "a guess, made by putting other elements into another crystal's structure, and relaxing or resizing it with learned potentials"}, "values": {"sites": {"Sr": {"Vzz_1e21_V_per_m2": 1.31, "asymmetry": 0.89, "isotope": "87Sr", "quadrupole_coupling_size_MHz": 9.68, "highest_NQR_line_MHz": 1.5}, "Bi1": {"Vzz_1e21_V_per_m2": 4.77, "asymmetry": 0.89, "Vzz_axis": "along a", "isotope": "209Bi", "quadrupole_coupling_size_MHz": 48.6, "highest_NQR_line_MHz": 7.56}, "Bi2": {"Vzz_1e21_V_per_m2": -5.98, "asymmetry": 0.7, "Vzz_axis": "towards a neighbouring S", "isotope": "209Bi", "quadrupole_coupling_size_MHz": 61.1, "highest_NQR_line_MHz": 9.76}, "S1": {"Vzz_1e21_V_per_m2": -2.03, "asymmetry": 0.66, "isotope": "33S", "quadrupole_coupling_size_MHz": 3.41, "highest_NQR_line_MHz": 1.83}, "S2": {"Vzz_1e21_V_per_m2": -2.76, "asymmetry": 0.77, "isotope": "33S", "quadrupole_coupling_size_MHz": 4.63, "highest_NQR_line_MHz": 2.53}, "S3": {"Vzz_1e21_V_per_m2": -0.82, "asymmetry": 0.86, "isotope": "33S", "quadrupole_coupling_size_MHz": 1.38, "highest_NQR_line_MHz": 0.772}, "S4": {"Vzz_1e21_V_per_m2": -8.87, "asymmetry": 0.62, "isotope": "33S", "quadrupole_coupling_size_MHz": 14.9, "highest_NQR_line_MHz": 7.91}}}, "ground_state": {"method": "r²SCAN+rVV10", "program": "dft", "energy_above_hull_meV_per_atom": 1, "magnetic_order": "none"}, "notes_on_the_results": {"notes": ["By Löwdin's projections, Bi1's p orbital along the axis of Vzz holds 0.69 electrons, and the two across it 0.71 each on average; Bi2's p orbital along the axis of Vzz holds 0.72 electrons, and the two across it 0.70 each on average. These counts move charge from anions to cations, so they compare only between sites with like neighbours, and to about 0.03 electron. In our tests an imbalance of under 0.2 electron followed the gradient poorly.", "Where the asymmetry is near 1, Vzz's sign and axis say little.", "The remaining notes are on the crystal's structure and ground state.", "An estimate puts this formula's other structure higher. It rests on a stored DFT result in the DFT code's r²SCAN+D3, shifted by a fit to the scale of the DFT code's r²SCAN+rVV10. Only the shift depends on a structure that a learned potential relaxed."]}, "run_times": {"this_property": ["r²SCAN+rVV10 single point with electric field gradients (28 atoms, 81 k-points, 800 eV cutoff): 48 s on 16 vCPUs (AMD EPYC).", "r²SCAN+rVV10 single point (28 atoms, 81 k-points): 30 s on 16 vCPUs (AMD EPYC).", "Together these used 21 vCPU-minutes."]}}